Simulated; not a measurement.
{"series": "dissociative adsorption, as the reaction changes (crystal: Si; face: (001)-2×1; cover of the other sites: none; top layers: with its top three layers of Ge; at the two atoms of one dimer (bare Ge and bare Ge))", "what_changes": "the reaction", "about": "These values are gathered from the members' own records, and the series may have further members that aren't given here. A pair of members is compared in the methods that have both. The methods disagree on it if two put it in opposite orders, each by more than any stated margin, and it's otherwise too close to tell if one is within that margin. Signs are counted likewise. A percentage is null where the mean size is within the margin. Agreement between methods doesn't show that they're right.", "quantities": [{"quantity": "the barrier from the lowest earlier minimum on the surface to the saddle, in eV", "methods_and_checks": ["Plane-wave PAW DFT on slabs in the DFT code, with no zero-point terms. A learned potential proposed the structures, r²SCAN+rVV10 converged them, and any other method is a single point on those. This sort of step missed our check against measurements. Against 3 measured activation energies of hydrides' and HCl's sticking on Si(001) and Ge(001), with zero-point terms added and the lowest of our mechanisms for each, r²SCAN+rVV10 was off by 0.33 eV on average (98% of their mean size), and too low in each. On the same structures the error was 0.26 eV (77%) in HSE06-D3(BJ), 0.21 eV (62%) in rev-vdW-DF2, 0.19 eV (57%) in RPBE. An apparent activation energy of sticking is only a rough measure of the saddle's energy from the gas. RPBE has no dispersion term, so can put a state that dispersion binds, as it does a large adsorbed molecule, far too high. The methods' agreement is therefore also counted without it."], "members": [{"member": "AsH₃(g) → AsH₂* + H*", "r²SCAN+rVV10": 0.78, "HSE06-D3(BJ)": 0.9, "rev-vdW-DF2": 0.79, "RPBE": 0.78}, {"member": "BH₃(g) → BH₂* + H*", "note": "In its lowest product a fragment is also bonded to a further atom of the surface, and other members may have missed such a form.", "r²SCAN+rVV10": 0.13, "HSE06-D3(BJ)": 0.14, "rev-vdW-DF2": 0.19, "RPBE": 0.2}, {"member": "GeH₄(g) → GeH₃* + H*", "note": "Its own record says why its value may be off, so it's left out here."}, {"member": "PH₃(g) → PH₂* + H*", "r²SCAN+rVV10": 0.95, "HSE06-D3(BJ)": 1.08, "rev-vdW-DF2": 0.97, "RPBE": 0.95}, {"member": "SiH₂Cl₂(g) → SiHCl₂* + H*", "r²SCAN+rVV10": 0.58, "HSE06-D3(BJ)": 0.62, "rev-vdW-DF2": 0.7, "RPBE": 0.73}, {"member": "SiH₃CH₃(g) → SiH₂CH₃* + H*", "r²SCAN+rVV10": 0.63, "HSE06-D3(BJ)": 0.65, "rev-vdW-DF2": 0.68, "RPBE": 0.77}, {"member": "SiH₄(g) → SiH₃* + H*", "r²SCAN+rVV10": 0.68, "HSE06-D3(BJ)": 0.8, "rev-vdW-DF2": 0.83, "RPBE": 0.7}, {"member": "Si₂H₆(g) → Si₂H₅* + H*", "r²SCAN+rVV10": 0.54, "HSE06-D3(BJ)": 0.59, "rev-vdW-DF2": 0.63, "RPBE": 0.62}], "agreement": {"margin": 0.03, "all methods but RPBE": {"on_each_member's_sign": {"agree": 7, "disagree": 0}, "on_each_pair's_order": {"agree": 18, "disagree": 1, "too_close_to_tell": 2}}, "all methods": {"on_each_member's_sign": {"agree": 7, "disagree": 0}, "on_each_pair's_order": {"agree": 15, "disagree": 2, "too_close_to_tell": 4}}, "HSE06-D3(BJ) against r²SCAN+rVV10": {"on_each_member's_sign": {"agree": 7, "disagree": 0}, "on_each_pair's_order": {"agree": 19, "disagree": 0, "too_close_to_tell": 2}, "mean_difference": 0.07, "mean_absolute_difference_as_percent_of_the_mean_size": 11.4, "mean_absolute_difference_in_changes_between_members_as_percent_of_their_mean_size": 21.1}, "rev-vdW-DF2 against r²SCAN+rVV10": {"on_each_member's_sign": {"agree": 7, "disagree": 0}, "on_each_pair's_order": {"agree": 19, "disagree": 1, "too_close_to_tell": 1}, "mean_difference": 0.0714, "mean_absolute_difference_as_percent_of_the_mean_size": 11.7, "mean_absolute_difference_in_changes_between_members_as_percent_of_their_mean_size": 21.7}, "RPBE against r²SCAN+rVV10": {"on_each_member's_sign": {"agree": 7, "disagree": 0}, "on_each_pair's_order": {"agree": 18, "disagree": 1, "too_close_to_tell": 2}, "mean_difference": 0.0657, "mean_absolute_difference_as_percent_of_the_mean_size": 10.7, "mean_absolute_difference_in_changes_between_members_as_percent_of_their_mean_size": 26.0}}}, {"quantity": "the largest rise on the whole way from the reactants to the products, any desorption included, in eV", "methods_and_checks": ["Plane-wave PAW DFT on slabs in the DFT code, with no zero-point terms. A learned potential proposed the structures, r²SCAN+rVV10 converged them, and any other method is a single point on those. This sort of step missed our check against measurements. Against 3 measured activation energies of hydrides' and HCl's sticking on Si(001) and Ge(001), with zero-point terms added and the lowest of our mechanisms for each, r²SCAN+rVV10 was off by 0.33 eV on average (98% of their mean size), and too low in each. On the same structures the error was 0.26 eV (77%) in HSE06-D3(BJ), 0.21 eV (62%) in rev-vdW-DF2, 0.19 eV (57%) in RPBE. An apparent activation energy of sticking is only a rough measure of the saddle's energy from the gas. RPBE has no dispersion term, so can put a state that dispersion binds, as it does a large adsorbed molecule, far too high. The methods' agreement is therefore also counted without it."], "members": [{"member": "AsH₃(g) → AsH₂* + H*", "r²SCAN+rVV10": 0.78, "HSE06-D3(BJ)": 0.9, "rev-vdW-DF2": 0.79, "RPBE": 0.78}, {"member": "BH₃(g) → BH₂* + H*", "note": "In its lowest product a fragment is also bonded to a further atom of the surface, and other members may have missed such a form.", "r²SCAN+rVV10": 0.13, "HSE06-D3(BJ)": 0.14, "rev-vdW-DF2": 0.19, "RPBE": 0.2}, {"member": "GeH₄(g) → GeH₃* + H*", "note": "Its own record says why its value may be off, so it's left out here."}, {"member": "PH₃(g) → PH₂* + H*", "r²SCAN+rVV10": 0.95, "HSE06-D3(BJ)": 1.08, "rev-vdW-DF2": 0.97, "RPBE": 0.95}, {"member": "SiH₂Cl₂(g) → SiHCl₂* + H*", "r²SCAN+rVV10": 0.58, "HSE06-D3(BJ)": 0.62, "rev-vdW-DF2": 0.7, "RPBE": 0.89}, {"member": "SiH₃CH₃(g) → SiH₂CH₃* + H*", "r²SCAN+rVV10": 0.63, "HSE06-D3(BJ)": 0.65, "rev-vdW-DF2": 0.68, "RPBE": 0.85}, {"member": "SiH₄(g) → SiH₃* + H*", "r²SCAN+rVV10": 0.68, "HSE06-D3(BJ)": 0.8, "rev-vdW-DF2": 0.83, "RPBE": 0.89}, {"member": "Si₂H₆(g) → Si₂H₅* + H*", "r²SCAN+rVV10": 0.54, "HSE06-D3(BJ)": 0.59, "rev-vdW-DF2": 0.63, "RPBE": 0.85}], "agreement": {"margin": 0.03, "all methods but RPBE": {"on_each_member's_sign": {"agree": 7, "disagree": 0}, "on_each_pair's_order": {"agree": 18, "disagree": 1, "too_close_to_tell": 2}}, "all methods": {"on_each_member's_sign": {"agree": 7, "disagree": 0}, "on_each_pair's_order": {"agree": 13, "disagree": 5, "too_close_to_tell": 3}}, "HSE06-D3(BJ) against r²SCAN+rVV10": {"on_each_member's_sign": {"agree": 7, "disagree": 0}, "on_each_pair's_order": {"agree": 19, "disagree": 0, "too_close_to_tell": 2}, "mean_difference": 0.07, "mean_absolute_difference_as_percent_of_the_mean_size": 11.4, "mean_absolute_difference_in_changes_between_members_as_percent_of_their_mean_size": 21.1}, "rev-vdW-DF2 against r²SCAN+rVV10": {"on_each_member's_sign": {"agree": 7, "disagree": 0}, "on_each_pair's_order": {"agree": 19, "disagree": 1, "too_close_to_tell": 1}, "mean_difference": 0.0714, "mean_absolute_difference_as_percent_of_the_mean_size": 11.7, "mean_absolute_difference_in_changes_between_members_as_percent_of_their_mean_size": 21.7}, "RPBE against r²SCAN+rVV10": {"on_each_member's_sign": {"agree": 7, "disagree": 0}, "on_each_pair's_order": {"agree": 14, "disagree": 5, "too_close_to_tell": 2}, "mean_difference": 0.16, "mean_absolute_difference_as_percent_of_the_mean_size": 26.1, "mean_absolute_difference_in_changes_between_members_as_percent_of_their_mean_size": 55.9}}}, {"quantity": "the saddle's energy from the gas, in eV", "methods_and_checks": ["Plane-wave PAW DFT on slabs in the DFT code, with no zero-point terms. A learned potential proposed the structures, r²SCAN+rVV10 converged them, and any other method is a single point on those. This sort of step missed our check against measurements. Against 3 measured activation energies of hydrides' and HCl's sticking on Si(001) and Ge(001), with zero-point terms added and the lowest of our mechanisms for each, r²SCAN+rVV10 was off by 0.33 eV on average (98% of their mean size), and too low in each. On the same structures the error was 0.26 eV (77%) in HSE06-D3(BJ), 0.21 eV (62%) in rev-vdW-DF2, 0.19 eV (57%) in RPBE. An apparent activation energy of sticking is only a rough measure of the saddle's energy from the gas. RPBE has no dispersion term, so can put a state that dispersion binds, as it does a large adsorbed molecule, far too high. The methods' agreement is therefore also counted without it."], "members": [{"member": "AsH₃(g) → AsH₂* + H*", "r²SCAN+rVV10": -0.06, "HSE06-D3(BJ)": -0.11, "rev-vdW-DF2": 0.17, "RPBE": 0.61}, {"member": "BH₃(g) → BH₂* + H*", "note": "In its lowest product a fragment is also bonded to a further atom of the surface, and other members may have missed such a form.", "r²SCAN+rVV10": -1.31, "HSE06-D3(BJ)": -1.28, "rev-vdW-DF2": -0.98, "RPBE": -0.64}, {"member": "GeH₄(g) → GeH₃* + H*", "note": "Its own record says why its value may be off, so it's left out here."}, {"member": "PH₃(g) → PH₂* + H*", "r²SCAN+rVV10": -0.12, "HSE06-D3(BJ)": -0.1, "rev-vdW-DF2": 0.13, "RPBE": 0.57}, {"member": "SiH₂Cl₂(g) → SiHCl₂* + H*", "r²SCAN+rVV10": 0.15, "HSE06-D3(BJ)": 0.07, "rev-vdW-DF2": 0.33, "RPBE": 0.89}, {"member": "SiH₃CH₃(g) → SiH₂CH₃* + H*", "r²SCAN+rVV10": 0.16, "HSE06-D3(BJ)": 0.07, "rev-vdW-DF2": 0.31, "RPBE": 0.85}, {"member": "SiH₄(g) → SiH₃* + H*", "r²SCAN+rVV10": 0.29, "HSE06-D3(BJ)": 0.27, "rev-vdW-DF2": 0.5, "RPBE": 0.89}, {"member": "Si₂H₆(g) → Si₂H₅* + H*", "r²SCAN+rVV10": -0.01, "HSE06-D3(BJ)": -0.15, "rev-vdW-DF2": 0.17, "RPBE": 0.85}], "agreement": {"margin": 0.03, "all methods but RPBE": {"on_each_member's_sign": {"agree": 4, "disagree": 3}, "on_each_pair's_order": {"agree": 17, "disagree": 2, "too_close_to_tell": 2}}, "all methods": {"on_each_member's_sign": {"agree": 4, "disagree": 3}, "on_each_pair's_order": {"agree": 15, "disagree": 2, "too_close_to_tell": 4}}, "HSE06-D3(BJ) against r²SCAN+rVV10": {"on_each_member's_sign": {"agree": 6, "disagree": 0, "too_close_to_tell": 1}, "on_each_pair's_order": {"agree": 17, "disagree": 2, "too_close_to_tell": 2}, "mean_difference": -0.0471, "mean_absolute_difference_as_percent_of_the_mean_size": 20.5, "mean_absolute_difference_in_changes_between_members_as_percent_of_their_mean_size": 14.2}, "rev-vdW-DF2 against r²SCAN+rVV10": {"on_each_member's_sign": {"agree": 4, "disagree": 2, "too_close_to_tell": 1}, "on_each_pair's_order": {"agree": 19, "disagree": 0, "too_close_to_tell": 2}, "mean_difference": 0.219, "mean_absolute_difference_as_percent_of_the_mean_size": 72.9, "mean_absolute_difference_in_changes_between_members_as_percent_of_their_mean_size": 13.1}, "RPBE against r²SCAN+rVV10": {"on_each_member's_sign": {"agree": 4, "disagree": 2, "too_close_to_tell": 1}, "on_each_pair's_order": {"agree": 18, "disagree": 0, "too_close_to_tell": 3}, "mean_difference": 0.703, "mean_absolute_difference_as_percent_of_the_mean_size": 234.3, "mean_absolute_difference_in_changes_between_members_as_percent_of_their_mean_size": 16.9}}}, {"quantity": "the adsorption energy, in eV", "methods_and_checks": ["Plane-wave PAW DFT on slabs in the DFT code, with no zero-point terms. A learned potential proposed the structures, r²SCAN+rVV10 converged them, and any other method is a single point on those. This sort of step missed our check against measurements. Against 3 measured activation energies of hydrides' and HCl's sticking on Si(001) and Ge(001), with zero-point terms added and the lowest of our mechanisms for each, r²SCAN+rVV10 was off by 0.33 eV on average (98% of their mean size), and too low in each. On the same structures the error was 0.26 eV (77%) in HSE06-D3(BJ), 0.21 eV (62%) in rev-vdW-DF2, 0.19 eV (57%) in RPBE. An apparent activation energy of sticking is only a rough measure of the saddle's energy from the gas. RPBE has no dispersion term, so can put a state that dispersion binds, as it does a large adsorbed molecule, far too high. The methods' agreement is therefore also counted without it."], "members": [{"member": "AsH₃(g) → AsH₂* + H*", "r²SCAN+rVV10": -0.84, "HSE06-D3(BJ)": -1.01, "rev-vdW-DF2": -0.62, "RPBE": -0.17}, {"member": "BH₃(g) → BH₂* + H*", "note": "In its lowest product a fragment is also bonded to a further atom of the surface, and other members may have missed such a form.", "r²SCAN+rVV10": -1.44, "HSE06-D3(BJ)": -1.41, "rev-vdW-DF2": -1.16, "RPBE": -0.84}, {"member": "GeH₄(g) → GeH₃* + H*", "note": "Its own record lists a doubt.", "r²SCAN+rVV10": -0.44, "HSE06-D3(BJ)": -0.57, "rev-vdW-DF2": -0.36, "RPBE": 0.16}, {"member": "PH₃(g) → PH₂* + H*", "r²SCAN+rVV10": -1.06, "HSE06-D3(BJ)": -1.18, "rev-vdW-DF2": -0.83, "RPBE": -0.38}, {"member": "SiH₂Cl₂(g) → SiHCl₂* + H*", "r²SCAN+rVV10": -0.43, "HSE06-D3(BJ)": -0.55, "rev-vdW-DF2": -0.37, "RPBE": 0.16}, {"member": "SiH₃CH₃(g) → SiH₂CH₃* + H*", "r²SCAN+rVV10": -0.48, "HSE06-D3(BJ)": -0.58, "rev-vdW-DF2": -0.38, "RPBE": 0.08}, {"member": "SiH₄(g) → SiH₃* + H*", "r²SCAN+rVV10": -0.39, "HSE06-D3(BJ)": -0.53, "rev-vdW-DF2": -0.33, "RPBE": 0.2}, {"member": "Si₂H₆(g) → Si₂H₅* + H*", "r²SCAN+rVV10": -0.55, "HSE06-D3(BJ)": -0.74, "rev-vdW-DF2": -0.46, "RPBE": 0.23}], "agreement": {"margin": 0.03, "all methods but RPBE": {"on_each_member's_sign": {"agree": 8, "disagree": 0}, "on_each_pair's_order": {"agree": 23, "disagree": 0, "too_close_to_tell": 5}}, "all methods": {"on_each_member's_sign": {"agree": 3, "disagree": 5}, "on_each_pair's_order": {"agree": 19, "disagree": 3, "too_close_to_tell": 6}}, "HSE06-D3(BJ) against r²SCAN+rVV10": {"on_each_member's_sign": {"agree": 8, "disagree": 0}, "on_each_pair's_order": {"agree": 24, "disagree": 0, "too_close_to_tell": 4}, "mean_difference": -0.117, "mean_absolute_difference_as_percent_of_the_mean_size": 17.8, "mean_absolute_difference_in_changes_between_members_as_percent_of_their_mean_size": 16.7}, "rev-vdW-DF2 against r²SCAN+rVV10": {"on_each_member's_sign": {"agree": 8, "disagree": 0}, "on_each_pair's_order": {"agree": 24, "disagree": 0, "too_close_to_tell": 4}, "mean_difference": 0.14, "mean_absolute_difference_as_percent_of_the_mean_size": 19.9, "mean_absolute_difference_in_changes_between_members_as_percent_of_their_mean_size": 24.0}, "RPBE against r²SCAN+rVV10": {"on_each_member's_sign": {"agree": 3, "disagree": 5}, "on_each_pair's_order": {"agree": 23, "disagree": 3, "too_close_to_tell": 2}, "mean_difference": 0.634, "mean_absolute_difference_as_percent_of_the_mean_size": 90.1, "mean_absolute_difference_in_changes_between_members_as_percent_of_their_mean_size": 18.9}}}, {"quantity": "the reaction energy, in eV", "methods_and_checks": ["Plane-wave PAW DFT on slabs in the DFT code, with no zero-point terms. A learned potential proposed the structures, r²SCAN+rVV10 converged them, and any other method is a single point on those. This sort of step missed our check against measurements. Against 3 measured activation energies of hydrides' and HCl's sticking on Si(001) and Ge(001), with zero-point terms added and the lowest of our mechanisms for each, r²SCAN+rVV10 was off by 0.33 eV on average (98% of their mean size), and too low in each. On the same structures the error was 0.26 eV (77%) in HSE06-D3(BJ), 0.21 eV (62%) in rev-vdW-DF2, 0.19 eV (57%) in RPBE. An apparent activation energy of sticking is only a rough measure of the saddle's energy from the gas. RPBE has no dispersion term, so can put a state that dispersion binds, as it does a large adsorbed molecule, far too high. The methods' agreement is therefore also counted without it."], "members": [{"member": "AsH₃(g) → AsH₂* + H*", "r²SCAN+rVV10": -1.73, "HSE06-D3(BJ)": -1.83, "rev-vdW-DF2": -1.36, "RPBE": -0.93}, {"member": "BH₃(g) → BH₂* + H*", "note": "In its lowest product a fragment is also bonded to a further atom of the surface, and other members may have missed such a form.", "r²SCAN+rVV10": -1.67, "HSE06-D3(BJ)": -1.63, "rev-vdW-DF2": -1.35, "RPBE": -0.94}, {"member": "GeH₄(g) → GeH₃* + H*", "note": "Its own record lists a doubt.", "r²SCAN+rVV10": -1.66, "HSE06-D3(BJ)": -1.74, "rev-vdW-DF2": -1.29, "RPBE": -0.9}, {"member": "PH₃(g) → PH₂* + H*", "r²SCAN+rVV10": -1.54, "HSE06-D3(BJ)": -1.6, "rev-vdW-DF2": -1.16, "RPBE": -0.76}, {"member": "SiH₂Cl₂(g) → SiHCl₂* + H*", "note": "In RPBE another of its products lies lower.", "r²SCAN+rVV10": -1.76, "HSE06-D3(BJ)": -1.92, "rev-vdW-DF2": -1.39, "RPBE": -0.7}, {"member": "SiH₃CH₃(g) → SiH₂CH₃* + H*", "r²SCAN+rVV10": -1.61, "HSE06-D3(BJ)": -1.7, "rev-vdW-DF2": -1.22, "RPBE": -0.73}, {"member": "SiH₄(g) → SiH₃* + H*", "r²SCAN+rVV10": -1.5, "HSE06-D3(BJ)": -1.58, "rev-vdW-DF2": -1.11, "RPBE": -0.74}, {"member": "Si₂H₆(g) → Si₂H₅* + H*", "r²SCAN+rVV10": -1.76, "HSE06-D3(BJ)": -1.93, "rev-vdW-DF2": -1.35, "RPBE": -0.64}], "agreement": {"margin": 0.03, "all methods but RPBE": {"on_each_member's_sign": {"agree": 8, "disagree": 0}, "on_each_pair's_order": {"agree": 19, "disagree": 2, "too_close_to_tell": 7}}, "all methods": {"on_each_member's_sign": {"agree": 8, "disagree": 0}, "on_each_pair's_order": {"agree": 7, "disagree": 13, "too_close_to_tell": 8}}, "HSE06-D3(BJ) against r²SCAN+rVV10": {"on_each_member's_sign": {"agree": 8, "disagree": 0}, "on_each_pair's_order": {"agree": 21, "disagree": 1, "too_close_to_tell": 6}, "mean_difference": -0.0875, "mean_absolute_difference_as_percent_of_the_mean_size": 5.9, "mean_absolute_difference_in_changes_between_members_as_percent_of_their_mean_size": 62.0}, "rev-vdW-DF2 against r²SCAN+rVV10": {"on_each_member's_sign": {"agree": 8, "disagree": 0}, "on_each_pair's_order": {"agree": 22, "disagree": 0, "too_close_to_tell": 6}, "mean_difference": 0.375, "mean_absolute_difference_as_percent_of_the_mean_size": 22.7, "mean_absolute_difference_in_changes_between_members_as_percent_of_their_mean_size": 24.3}, "RPBE against r²SCAN+rVV10": {"on_each_member's_sign": {"agree": 8, "disagree": 0}, "on_each_pair's_order": {"agree": 9, "disagree": 9, "too_close_to_tell": 10}, "mean_difference": 0.861, "mean_absolute_difference_as_percent_of_the_mean_size": 52.1, "mean_absolute_difference_in_changes_between_members_as_percent_of_their_mean_size": 140.1}}}]}